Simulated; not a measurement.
{"material": "amorphous SiO₂/largely crystalline HfO₂ with an oxide layer of 50% B and 50% Lu", "family": "dipole layers between amorphous silica and largely crystalline hafnia", "design": {"dopant": "B", "codopant": "Lu", "share": 50}, "added_cations_1e14_per_cm2": {"B": 3.63, "Lu": 3.63}, "method": "Learned potentials made this structure. NEP89 quenched the two films, and PET-MAD relaxed them, and then, with every mass set to 25 u, melted the middle of the stack at 5000 K, held it at 3200 K for 4.5 ps, cooled it to 1400 K in 9 ps and then to 100 K, and relaxed it. r²SCAN at 500 eV (PAW, Γ point, dipole correction) then relaxed it for up to 12 steps, towards 0.12 eV/Å. Atoms tagged 0 stayed where the potentials put them, and those tagged 2 moved as one body. The undoped stacks' and crystalline oxides' values were calculated beforehand in the DFT code, with the same PAW files. A threshold shift is the vacuum step of a blank, which is the same stack with a layer of HfO₂, less this stack's.", "check_against_measurements": "This method missed its check: for six elements, differences between mean shifts were 0.32 V off, where 0.25 was allowed and predicting no change gives 0.44. That supports a large change's direction, and not its size. The other quantities are unchecked. No measured shift was compared for B. No measured shift was compared for Lu.", "limits": "There is no silicon channel, gate metal or fixed charge, and the layer was put at the interface by hand. The potentials have no explicit long-range electrostatics. PET-MAD's energies favour large dipoles more than r²SCAN's do, so it probably exaggerates differences between layers. The slab's free faces can set its gap. The melt's height is fixed by an assumed volume for each oxide, which the added thickness mostly repeats.", "note": "This is one small glass. Its step scatters from glass to glass by 0.6 to 1.2 V, depending on the layer, so only the mean of many is a prediction. A state's shares are as the DFT code divides it among the atoms, and another division would give other shares.", "zero_of_the_shifts": "The blank only adds HfO₂ to HfO₂, which should shift nothing, yet its vacuum step lies 0.26 ± 0.05 V from that of the stack with no layer, for an unknown cause. So the zero of these shifts is unsure by about that much, and those from the blank were mostly more negative than the measured ones. This layer's mean shift is negative from the blank and positive from the stack with no layer, so the calculation doesn't show which way it moves a threshold.", "threshold_shift_of_all_cells_V": {"mean": -0.141, "standard_error": 0.079, "cells": 125, "mean_from_the_stack_with_no_layer": 0.133}, "r2SCAN": {"vacuum_step_hafnia_less_silica_eV": -2.1, "slab_gap_eV": 3.587, "highest_filled_state_shares": {"Si": 0.01, "O": 0.9, "Hf": 0.01, "B": 0.0, "Lu": 0.08}, "lowest_empty_state_shares": {"Si": 0.0, "O": 0.38, "Hf": 0.62, "B": 0.0, "Lu": 0.0}, "threshold_shift_V": 0.305, "largest_force_left_eV_per_angstrom": 0.083, "dopants": {"B": {"effective_coordination_number": 2.96, "oxygen_bond_angstrom": 1.372, "share_of_its_oxygens_on_Si": 0.25, "share_of_its_oxygens_on_Hf": 0.75}, "Lu": {"effective_coordination_number": 4.84, "oxygen_bond_angstrom": 2.185, "share_of_its_oxygens_on_Si": 0.38, "share_of_its_oxygens_on_Hf": 0.62}}, "Si_O_Si_bridges": 43, "oxygens_on_one_Si": 10, "O_O_bonds": 0}, "structure_from_the_learned_potentials": {"cell_angstrom": [10.5, 10.5, 29.0], "elements": "Si O O Si O O Si O O O O O O O O O O O Si Si O Si O O O O Si Si O O Si O O Si Si O Si O Si Si O O O O Si Si O O O O O O O Si Si O O O Si Si Si O O Si O O O Si O O O Si O O O O Hf O O O O Hf O O O O Hf O O O O O O Hf O Hf O O Hf O O O O Hf Hf Hf Hf Hf O Hf Hf Hf Hf O Hf Hf Hf O Hf O O O O Hf O Hf O O O O O O O O O O Hf O O Hf O Hf O O O O B Lu O O B Lu O O B O O O O B Lu O O Lu", "tags": "00100110100011011001000010011011101100100111100001101101110010010111010111121121111211222212122221221222112121112122112211122111221212221122211211111111111111111111", "positions_angstrom": [[9.808, 4.388, 6.155], [6.827, 3.411, 7.948], [10.077, 6.225, 12.915], [0.954, 9.727, 6.602], [6.502, 7.398, 5.606], [4.743, 7.221, 10.213], [2.927, 4.483, 9.335], [2.878, 5.903, 8.511], [9.13, 9.271, 11.985], [0.759, 0.532, 5.616], [5.803, 4.938, 6.158], [9.678, 7.114, 7.61], [4.909, 5.712, 12.508], [4.938, 1.15, 11.644], [9.866, 4.404, 7.769], [2.839, 8.259, 9.341], [7.751, 1.71, 11.676], [4.779, 7.23, 7.443], [6.358, 0.833, 6.59], [8.367, 9.386, 10.606], [8.28, 4.0, 5.76], [10.03, 7.358, 6.047], [0.396, 3.266, 5.662], [7.738, 0.859, 7.489], [6.088, 4.148, 10.594], [0.888, 8.255, 5.921], [6.811, 3.658, 6.352], [8.066, 6.102, 16.168], [3.496, 9.584, 11.472], [4.859, 0.7, 7.306], [10.315, 4.122, 9.299], [2.777, 7.122, 11.974], [6.181, 3.699, 13.288], [3.263, 0.778, 7.74], [5.816, 3.299, 9.226], [3.129, 4.691, 10.926], [3.914, 7.117, 8.786], [10.159, 9.804, 7.624], [6.437, 1.0, 10.977], [6.037, 6.415, 6.801], [4.265, 3.652, 8.767], [9.303, 3.738, 12.383], [6.143, 1.759, 9.587], [1.433, 3.851, 9.208], [3.285, 5.571, 12.281], [0.844, 1.93, 6.467], [7.196, 6.24, 7.96], [6.655, 10.052, 5.609], [10.175, 5.834, 5.48], [2.234, 1.428, 11.603], [9.828, 5.3, 10.347], [2.39, 1.992, 7.03], [7.725, 5.537, 17.746], [3.526, 0.638, 10.984], [7.415, 8.677, 6.003], [8.399, 7.9, 9.899], [9.583, 2.8, 9.959], [3.334, 0.834, 9.379], [9.21, 0.554, 8.136], [8.287, 7.394, 8.378], [9.212, 2.411, 11.485], [6.299, 2.237, 5.745], [8.869, 8.301, 5.359], [3.449, 8.104, 10.865], [10.222, 1.77, 7.667], [7.609, 5.645, 12.023], [6.812, 9.932, 10.798], [6.208, 4.832, 12.078], [7.6, 8.695, 7.646], [9.018, 0.107, 9.685], [2.43, 9.941, 7.27], [9.23, 5.324, 11.922], [10.154, 1.551, 15.568], [6.166, 0.239, 19.891], [6.576, 7.977, 19.516], [6.266, 9.005, 23.63], [9.715, 3.2, 16.513], [6.795, 6.928, 15.698], [2.768, 9.008, 23.632], [5.36, 2.826, 18.421], [9.681, 0.088, 19.939], [4.478, 1.459, 19.473], [2.623, 2.717, 19.342], [4.513, 6.602, 21.627], [0.51, 4.488, 15.613], [4.93, 5.569, 17.769], [4.511, 2.604, 23.204], [9.764, 6.566, 23.588], [1.015, 9.327, 21.818], [2.764, 3.753, 23.641], [1.379, 0.486, 13.626], [6.262, 1.312, 23.574], [5.421, 10.324, 15.969], [2.765, 10.442, 22.098], [1.007, 1.356, 21.619], [6.267, 10.443, 22.102], [4.51, 1.352, 21.618], [2.658, 0.093, 19.906], [9.766, 10.446, 22.104], [9.766, 9.01, 23.636], [0.97, 10.417, 17.746], [4.516, 9.325, 21.812], [8.015, 1.356, 21.622], [4.516, 7.858, 23.208], [0.793, 1.252, 19.382], [7.125, 0.869, 16.076], [1.012, 2.604, 23.208], [6.287, 3.968, 17.116], [6.259, 3.753, 23.631], [2.7, 9.131, 18.358], [7.84, 9.693, 19.361], [1.227, 6.341, 19.386], [8.017, 7.859, 23.209], [8.22, 10.038, 17.409], [6.263, 5.193, 22.107], [2.763, 5.194, 22.114], [8.014, 6.416, 19.545], [2.54, 2.179, 15.938], [1.015, 7.86, 23.213], [9.763, 1.314, 23.579], [2.873, 5.074, 20.014], [9.882, 5.592, 19.924], [2.833, 7.642, 19.754], [9.765, 5.196, 22.115], [8.018, 6.604, 21.626], [1.497, 0.621, 15.673], [1.076, 7.795, 17.953], [7.838, 0.354, 14.448], [8.015, 4.078, 21.821], [8.019, 9.327, 21.816], [9.46, 6.982, 16.173], [2.765, 6.565, 23.585], [10.462, 2.597, 18.29], [2.761, 1.311, 23.569], [1.014, 4.08, 21.826], [6.268, 6.563, 23.579], [9.972, 8.78, 17.123], [10.361, 1.41, 12.16], [4.51, 4.076, 21.816], [8.013, 2.607, 23.208], [9.762, 3.755, 23.641], [4.808, 6.805, 19.412], [5.06, 4.58, 15.354], [1.011, 6.607, 21.631], [7.838, 2.509, 17.179], [2.469, 4.966, 13.527], [4.247, 10.324, 16.581], [9.618, 10.301, 13.665], [1.762, 4.708, 18.118], [6.278, 5.432, 20.036], [1.223, 1.156, 12.454], [0.704, 6.363, 14.658], [0.128, 9.25, 15.314], [4.079, 0.305, 17.88], [2.456, 4.063, 19.106], [3.07, 9.725, 16.136], [9.057, 8.062, 18.911], [4.382, 8.125, 17.85], [2.666, 6.478, 15.663], [5.761, 3.629, 14.572], [4.686, 6.914, 16.102], [6.07, 2.581, 15.413], [8.218, 4.579, 15.616], [2.667, 4.29, 15.649]]}, "structure_after_r2SCAN": {"cell_angstrom": [10.5, 10.5, 29.0], "elements": "Si O O Si O O Si O O O O O O O O O O O Si Si O Si O O O O Si Si O O Si O O Si Si O Si O Si Si O O O O Si Si O O O O O O O Si Si O O O Si Si Si O O Si O O O Si O O O Si O O O O Hf O O O O Hf O O O O Hf O O O O O O Hf O Hf O O Hf O O O O Hf Hf Hf Hf Hf O Hf Hf Hf Hf O Hf Hf Hf O Hf O O O O Hf O Hf O O O O O O O O O O Hf O O Hf O Hf O O O O B Lu O O B Lu O O B O O O O B Lu O O Lu", "tags": "00100110100011011001000010011011101100100111100001101101110010010111010111121121111211222212122221221222112121112122112211122111221212221122211211111111111111111111", "positions_angstrom": [[9.808, 4.388, 6.155], [6.827, 3.411, 7.948], [10.177, 6.241, 12.848], [0.954, 9.727, 6.602], [6.502, 7.398, 5.606], [4.765, 7.275, 10.197], [2.937, 4.482, 9.316], [2.878, 5.903, 8.511], [9.206, 9.224, 11.911], [0.759, 0.532, 5.616], [5.803, 4.938, 6.158], [9.678, 7.114, 7.61], [5.002, 5.753, 12.471], [4.99, 1.163, 11.666], [9.866, 4.404, 7.769], [2.822, 8.252, 9.336], [7.813, 1.727, 11.65], [4.779, 7.23, 7.443], [6.358, 0.833, 6.59], [8.376, 9.378, 10.58], [8.28, 4.0, 5.76], [10.03, 7.358, 6.047], [0.396, 3.266, 5.662], [7.738, 0.859, 7.489], [6.139, 4.244, 10.501], [0.888, 8.255, 5.921], [6.811, 3.658, 6.352], [8.309, 6.008, 15.874], [3.504, 9.629, 11.448], [4.859, 0.7, 7.306], [10.342, 4.121, 9.282], [2.846, 7.16, 11.984], [6.262, 3.652, 13.1], [3.263, 0.778, 7.74], [5.821, 3.314, 9.211], [3.192, 4.727, 10.89], [3.914, 7.117, 8.786], [10.159, 9.804, 7.624], [6.487, 1.019, 10.986], [6.037, 6.415, 6.801], [4.265, 3.652, 8.767], [9.388, 3.75, 12.36], [6.153, 1.784, 9.609], [1.456, 3.836, 9.204], [3.381, 5.605, 12.229], [0.844, 1.93, 6.467], [7.196, 6.24, 7.96], [6.655, 10.052, 5.609], [10.175, 5.834, 5.48], [2.319, 1.563, 11.506], [9.88, 5.313, 10.313], [2.39, 1.992, 7.03], [7.972, 5.474, 17.46], [3.592, 0.683, 10.962], [7.415, 8.677, 6.003], [8.379, 7.889, 9.894], [9.605, 2.805, 9.937], [3.387, 0.831, 9.364], [9.21, 0.554, 8.136], [8.287, 7.394, 8.378], [9.268, 2.423, 11.467], [6.299, 2.237, 5.745], [8.869, 8.301, 5.359], [3.467, 8.149, 10.842], [10.222, 1.77, 7.667], [7.695, 5.669, 11.985], [6.838, 9.944, 10.813], [6.29, 4.872, 11.993], [7.6, 8.695, 7.646], [9.018, 0.105, 9.676], [2.43, 9.941, 7.27], [9.309, 5.332, 11.885], [10.427, 1.458, 15.346], [6.431, 0.156, 19.591], [6.86, 7.905, 19.248], [6.549, 8.917, 23.328], [9.939, 3.122, 16.252], [7.041, 6.816, 15.381], [3.051, 8.919, 23.33], [5.613, 2.752, 18.168], [9.971, 0.017, 19.653], [4.747, 1.356, 19.175], [2.9, 2.617, 19.061], [4.795, 6.514, 21.325], [0.696, 4.505, 15.476], [5.191, 5.54, 17.503], [4.794, 2.516, 22.901], [10.047, 6.478, 23.286], [1.297, 9.238, 21.516], [3.047, 3.664, 23.339], [1.549, 0.394, 13.402], [6.545, 1.223, 23.272], [5.686, 10.178, 15.695], [3.048, 10.354, 21.796], [1.29, 1.268, 21.316], [6.549, 10.354, 21.799], [4.793, 1.263, 21.316], [2.94, -0.012, 19.616], [10.049, 10.358, 21.802], [10.049, 8.921, 23.334], [1.239, 10.35, 17.463], [4.798, 9.236, 21.51], [8.298, 1.267, 21.32], [4.799, 7.77, 22.906], [1.072, 1.18, 19.084], [7.326, 0.815, 15.872], [1.295, 2.516, 22.906], [6.514, 3.924, 16.88], [6.542, 3.665, 23.329], [2.958, 9.037, 18.069], [8.116, 9.628, 19.101], [1.509, 6.247, 19.083], [8.3, 7.77, 22.907], [8.48, 9.981, 17.155], [6.546, 5.104, 21.805], [3.046, 5.105, 21.812], [8.3, 6.344, 19.246], [2.793, 2.122, 15.649], [1.298, 7.772, 22.911], [10.045, 1.225, 23.277], [3.141, 4.967, 19.732], [10.169, 5.508, 19.616], [3.109, 7.536, 19.453], [10.047, 5.108, 21.813], [8.301, 6.516, 21.324], [1.777, 0.555, 15.428], [1.309, 7.731, 17.718], [8.064, 0.353, 14.256], [8.298, 3.99, 21.519], [8.302, 9.239, 21.514], [9.665, 6.932, 15.965], [3.048, 6.477, 23.282], [10.729, 2.534, 18.027], [3.043, 1.223, 23.267], [1.297, 3.991, 21.524], [6.551, 6.474, 23.277], [10.213, 8.72, 16.884], [10.448, 1.422, 12.096], [4.793, 3.987, 21.514], [8.296, 2.518, 22.906], [10.045, 3.667, 23.338], [5.103, 6.754, 19.127], [5.206, 4.488, 15.176], [1.293, 6.519, 21.328], [8.079, 2.458, 16.943], [2.556, 4.972, 13.444], [4.506, 10.215, 16.294], [9.845, 10.208, 13.542], [2.111, 4.607, 17.804], [6.566, 5.357, 19.741], [1.318, 1.184, 12.319], [0.951, 6.426, 14.485], [0.429, 9.073, 15.076], [4.326, 0.248, 17.569], [2.759, 3.96, 18.825], [3.326, 9.625, 15.854], [9.327, 8.006, 18.67], [4.684, 8.1, 17.588], [2.908, 6.469, 15.537], [5.891, 3.544, 14.39], [4.943, 6.896, 15.81], [6.256, 2.503, 15.212], [8.438, 4.482, 15.339], [2.843, 4.274, 15.554]]}, "run_times": ["melt and quench of 2 cells with the learned potential PET-MAD, 64 runs (164 atoms): 3,859 to 5,714 s each on 4 vCPUs (AMD EPYC, Intel Xeon).", "r²SCAN relaxation, 127 runs (164 atoms): 118 to 786 s each on 16 vCPUs (AMD EPYC, Intel Xeon).", "HSE06 single point, 4 runs (164 atoms): 453 to 815 s each on 16 vCPUs (AMD EPYC, Intel Xeon)."]}